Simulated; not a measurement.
{"formula": "EuO", "space_group": "Fm-3m", "property": "relaxed structure and ground state", "method": {"name": "r²SCANh", "program": "dft", "in_general": "The crystal is relaxed with density functional theory in a plane-wave PAW code, using r²SCANh, a hybrid of r²SCAN with a tenth of exact exchange, with spin. DFT starts from a learned potential's guess (PET-MAD or PET-OMat) where that lies near the starting structure, and from the starting structure too where the guess goes far. A few collinear magnetic orders are tried wherever a moment survives, and the relaxation keeps the starting symmetry unless such an order lowers it. All this is at 0 K, for perfectly ordered crystals, without zero-point energy, spin–orbit coupling, a Hubbard U or long-range dispersion forces. Here r²SCAN relaxes each crystal first and searches its magnetic orders. r²SCANh then relaxes it again on a coarser k-mesh, and its energy is corrected to the usual mesh by the change that r²SCAN shows between the two. That leaves an error of about 2 meV per atom in an insulator, and up to 20 in a metal. Where both functionals give a crystal no moments and a gap of over 0.15 eV, and r²SCAN shows that the coarser mesh displaces its structure, that is corrected in the same way."}, "notes": ["Eu's 4f electrons are in the valence. Functionals often place such levels poorly, and we haven't tested r²SCANh on them.", "r²SCANh began from r²SCAN's result, and ran on a coarser k-mesh. Its energy is corrected to the usual mesh by the change that r²SCAN shows between the two, which in a metal leaves it uncertain by 5 to 20 meV per atom."], "values": {"volume_Å3_per_atom": 16.39, "density_g_per_cm3": 8.51, "formation_energy_eV_per_atom": -2.978, "band_gap_eV": 0.0, "magnetic_order": "ferromagnetic", "net_spin_moment_μB_per_formula_unit": 7.0, "largest_atomic_spin_moment_μB": 6.73}, "structure": {"cell": {"a": 5.08}, "sites": [["Eu", "4a", 0, 0, 0], ["O", "4b", 0.5, 0.5, 0.5]], "relaxed_in": "r²SCANh", "starting_structure": "a measured one from the Crystallography Open Database", "before_relaxation": {"space_group": "Fm-3m", "cell": {"a": 5.144}, "sites": [["Eu", "4a", 0, 0, 0], ["O", "4b", 0.5, 0.5, 0.5]]}}, "measured": ["Measured at an unlisted temperature: a = 5.144 Å (Wyckoff, Crystal Structures, volume 1, 1963; COD 9008633). The relaxed volume is 3.7% smaller."], "notes_on_the_results": {"notes": ["Relaxed EuO: space group Fm-3m, 2 atoms in the primitive cell, 16.39 Å³ per atom, 8.51 g/cm³", "Neighbours: Eu has 6 O at 2.54 Å [EuO₆ octahedron]. O has 6 Eu at 2.54 Å. The shortest Eu–Eu distance is 3.59 Å.", "Formation energy: −2.978 eV per atom, from distorted bcc Eu (space group Cmme, antiferromagnetic in the lowest state that our search found in r²SCANh) and O₂ molecules.", "Magnetism: ferromagnetic, with a net moment of 7.00 μB per formula unit (μ₀M = 2.489 T). The pairs that O bridges at over 140° are Eu–O–Eu at 5.08 Å (180°). The moments within atomic spheres, whose radii are about 0.4 of each atom's shortest bond and so grow with it, are Eu 6.73, O −0.09 μB. r²SCAN searched the magnetic orders from six collinear starts, and its best with opposed spins was then relaxed in r²SCANh too. In r²SCANh that lies 41 meV per Eu above parallel spins, give or take 40 on these k-meshes. In r²SCAN itself, the best order with opposed spins lies 43 meV per Eu above parallel spins.", "r²SCAN had relaxed the crystal to 16.07 Å³ per atom.", "Band gap (r²SCANh): none, so it is a metal. The run keeps the crystal's symmetry, so it would miss a gap that needs orbitals or charges to order."]}, "run_times": {"this_calculation": ["r²SCAN single point, 11 runs (spin-polarised): from 4 s (2 atoms, 12×12×12 k-mesh) to 53 s (4 atoms, 864 k-points) on 4 vCPUs (Intel Xeon), summing to 2.6 min.", "r²SCAN single point (8 atoms, 2,000 k-points, spin-polarised): 53 s on 16 vCPUs (Intel Xeon).", "r²SCAN relaxation, 4 runs (spin-polarised): from 16 s (2 atoms, 14×14×14 k-mesh, 4 steps) to 2.6 min (4 atoms, 576 k-points, 5 steps) on 4 vCPUs (Intel Xeon), summing to 3.9 min.", "r²SCAN relaxation, 2 runs (spin-polarised): 62 s (4 atoms, 3,042 k-points, 2 steps) and 2.1 min (8 atoms, 432 k-points, 5 steps) on 16 vCPUs (Intel Xeon).", "r²SCAN+U single point, 13 runs (spin-polarised): from 2 s (2 atoms, 7×7×7 k-mesh) to 75 s (2 atoms, 20×20×20 k-mesh) on 4 vCPUs (Intel Xeon), summing to 4.0 min.", "r²SCAN+U single point (8 atoms, 2,000 k-points, spin-polarised): 98 s on 16 vCPUs (Intel Xeon).", "r²SCAN+U search for the lowest filling of the orbitals, 2 runs (2 atoms, 4×4×4 k-mesh, spin-polarised, light settings): 2 to 6 s each on 4 vCPUs (Intel Xeon).", "r²SCANh single point, 4 runs (spin-polarised): from 66 s (2 atoms, 12×12×12 k-mesh) to 3.0 min (4 atoms, 864 k-points) on 16 vCPUs (Intel Xeon), summing to 7.7 min.", "PBEsol+U single point, 4 runs (spin-polarised): from 1 s (2 atoms, 4×4×4 k-mesh) to 3 s (4 atoms, 32 k-points) on 4 vCPUs (Intel Xeon), summing to 10 s.", "PBEsol+U search for the lowest filling of the orbitals, 2 runs (spin-polarised, light settings): 2 s (2 atoms, 4×4×4 k-mesh) and 8 s (4 atoms, 32 k-points) on 4 vCPUs (Intel Xeon).", "r²SCANh relaxation, 2 runs (spin-polarised): 3.3 min (2 atoms, 12×12×12 k-mesh, 4 steps) and 9.0 min (4 atoms, 864 k-points, 5 steps) on 16 vCPUs (Intel Xeon).", "Together these used 7.6 vCPU-hours."]}}